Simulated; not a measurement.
{"formula": "Y2NiIr2", "space_group": "Immm", "property": "Bader charges", "method": {"name": "r²SCAN, with Bader's analysis of the density", "program": "our DFT code", "known_error": "In our tests on over 100 crystals, our DFT code's and VASP's mean charges of an element differed by 0.01 e in the median, and by about 0.3 e at most, in perchlorates, where our DFT code's match a calculation with all the electrons."}, "notes": ["A Bader charge is not an oxidation state: in a salt it's usually smaller, and in an alloy it also counts how the atoms share the space.", "Our own script averages the atoms' charges, and gives any maximum of the density on a bond between two like atoms of a non-metal or metalloid to those atoms.", "Electrons between the atoms, as in an electride, count as an atom's unless the density has a maximum there.", "The values leave out spin–orbit coupling."], "structure": {"cell": {"a": 4.206, "b": 5.481, "c": 8.292}, "sites": [["Y", "4i", 0, 0, 0.2998], ["Ni", "2b", 0, 0.5, 0.5], ["Ir", "4g", 0, 0.2554, 0]], "relaxed_in": "r²SCAN", "starting_structure": "a calculated one from the Alexandria database"}, "values": {"mean_charges_e": {"Y": 1.69, "Ni": -0.3, "Ir": -1.54}, "mean_basin_volumes_Å3": {"Y": 14.9, "Ni": 16.2, "Ir": 24.8}}, "ground_state": {"method": "r²SCAN", "program": "our DFT code", "energy_above_hull_meV_per_atom": 37, "magnetic_order": "none"}, "run_times": {"this_property": ["Our DFT code, r²SCAN single point with Bader charges (5 atoms, 864 k-points): 21 s on 4 vCPUs (AMD EPYC)."]}}